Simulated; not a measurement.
{"formula": "CaHfPt2As2", "space_group": "P6_3/mmc", "property": "relaxed structure and formation energy", "method": {"name": "r²SCAN", "program": "dft", "known_error": "On compounds other than oxides and halides in our tests, it missed measured formation enthalpies by 0.06 eV per atom and volumes by 1.6% on average. Its competing phases and elements may have used any of our builds. Put on one zero, their energies agreed within 0.13 meV per atom in nine of ten, but about one magnetic run in fifty ended in another state."}, "notes": ["A learned potential took the relaxation's first steps, and DFT finished it. No distortion of lower symmetry was looked for, except any that an order of spins or orbitals brings, so the crystal may be unstable against one.", "The values with spin–orbit coupling rest on a further run, with no atom moved. All the others leave it out.", "The hull is built from a list of measured and predicted phases of these elements, in the same method. Most of those were relaxed by a learned potential and then loosely by DFT, which in a few left the potential's cell as it was.", "In our tests the cohesive energies of 22 transition metals missed by 0.4 eV per atom on average, and a compound carries its elements' errors in proportion.", "The states at the Fermi level are averaged over about 0.1 eV.", "Our list of phases has no other structure of this formula, so none was compared."], "structure": {"cell": {"a": 4.193, "c": 15.468}, "sites": [["Ca", "2a", 0, 0, 0], ["Hf", "2b", 0, 0, 0.25], ["Pt", "4f", "1/3", "2/3", 0.1562], ["As", "4f", "1/3", "2/3", 0.6186]], "relaxed_in": "r²SCAN", "before_relaxation": {"source": "a calculated one, made by putting other elements into a structure from the Materials Project or the Crystallography Open Database and relaxing it with the learned potential PET-OMat", "space_group": "P6_3/mmc", "cell": {"a": 4.233, "c": 15.379}, "sites": [["Ca", "2a", 0, 0, 0], ["Hf", "2b", 0, 0, 0.25], ["Pt", "4f", "1/3", "2/3", 0.1576], ["As", "4f", "1/3", "2/3", 0.6201]]}}, "values": {"formation_energy_eV_per_atom": -1.101, "energy_above_hull_meV_per_atom": 64, "cohesive_energy_eV_per_atom": 5.36, "band_gap_eV": 0.0, "states_at_fermi_level_per_eV_per_atom": 0.38, "unenhanced_sommerfeld_coefficient_mJ_per_K2_per_mol_of_atoms": 0.9, "density_g_per_cm3": 10.7, "volume_Å3_per_atom": 19.62, "magnetic_order": "none", "formation_energy_with_spin_orbit_eV_per_atom": -1.093, "band_gap_with_spin_orbit_eV": 0.0, "states_at_fermi_level_with_spin_orbit_per_eV_per_atom": 0.41, "dimensions_of_bonding": 3, "is_polar": false, "nearest_neighbours_Å": {"Pt–As": 2.49, "Hf–Pt": 2.82, "Ca–As": 3.04}, "neighbours": {"Ca": "6 As at 3.04 Å [CaAs₆ octahedron]", "Hf": "6 Pt at 2.82 Å and 6 As at 3.16 Å", "Pt": "3 As at 2.49 Å, 3 Hf at 2.82 Å and 1 Pt at 2.90 Å", "As": "3 Pt at 2.49 Å, 3 Ca at 3.04 Å and 3 Hf at 3.16 Å"}, "shortest_distances_of_other_pairs_Å": {"Ca–Pt": 3.42, "Ca–Hf": 3.87}, "lowest_mixture_of_other_formulas": [{"formula": "CaHfAs2", "space_group": "R-3m", "share_of_atoms": 0.37, "formation_energy_eV_per_atom": -1.358, "structure_is_from": "Alexandria"}, {"formula": "HfPt3", "space_group": "P6_3/mmc", "share_of_atoms": 0.296, "formation_energy_eV_per_atom": -1.15, "structure_is_from": "the Materials Project"}, {"formula": "CaPtAs", "space_group": "I4_1md", "share_of_atoms": 0.222, "formation_energy_eV_per_atom": -1.153, "structure_is_from": "Alexandria"}, {"formula": "PtAs2", "space_group": "Pa-3", "share_of_atoms": 0.111, "formation_energy_eV_per_atom": -0.592, "structure_is_from": "the Materials Project"}], "energy_above_that_mixture_meV_per_atom": 64}, "notes_on_the_results": {"notes": ["Through its 6 As, Ca shares faces with 2 Hf, edges with 6 Ca and 6 Pt, and corners with 12 Hf and 6 Pt. Through its 6 As, Hf shares faces with 2 Ca, edges with 6 Hf and 6 Pt, and corners with 12 Ca and 6 Pt. Through its 3 As, Pt shares edges with 3 Ca and 3 Hf, and corners with 3 Ca, 3 Hf and 6 Pt (Pt–As–Pt 115°).", "The formation energy is relative to fcc Ca, hcp Hf, fcc Pt and black As (not its usual form).", "No lower state came from starting with parallel spins."]}, "run_times": {"relaxation_and_ground_state": ["The learned potential PET-MAD, first guess at the structure, which DFT may not use (12 atoms): 11 s on 4 vCPUs (AMD EPYC).", "r²SCAN single point, 5 runs (12 atoms): from 14 s (243 k-points, spin-polarised, light settings) to 33 s (72 k-points, spin-polarised) on 4 vCPUs, summing to 2.0 min.", "r²SCAN relaxation, 2 runs (12 atoms): 31 s (243 k-points, 6 steps) and 32 s (576 k-points, 5 steps) on 4 vCPUs.", "r²SCAN single point with band energies (12 atoms, 300 k-points, bands at 108 k-points): 39 s on 4 vCPUs (Intel Xeon Platinum 8488C).", "r²SCAN single point with density of states (12 atoms, 98 k-points, 784-point k-mesh for the density of states): 24 s on 4 vCPUs (Intel Xeon 6975P-C).", "r²SCAN+SOC single point with density of states (12 atoms, 98 k-points, 784-point k-mesh for the density of states): 57 s on 4 vCPUs (AMD EPYC 9R45).", "Together these used 21 vCPU-minutes."]}}